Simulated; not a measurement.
{"formula": "BBr3", "space_group": "P6_3/m", "property": "effective masses", "method": {"name": "r²SCAN+rVV10 without spin–orbit coupling or phonons, as the bare bands' conductivity masses, averaged over each edge's carriers at 300 K", "program": "The DFT code and BoltzTraP2 26.3.1", "known_error": "We have no test on crystals of molecules, whose masses depend strongly on the functional, and whose real carriers often hop as small polarons."}, "notes": ["A carrier's mass is the harmonic mean over directions.", "The distance to the next band is the least at one k-point, among the states within 0.1 eV of the edge.", "Spin–orbit coupling splits a degenerate valence top, and can make the holes' density-of-states mass lighter.", "Values are capped at 50 mₑ. A heavier mass is only rough, and the interpolation's noise can make it far too light.", "Coordinates of k are in the reciprocal axes of the conventional cell.", "The remaining notes are on the crystal's structure and ground state.", "In a crystal of molecules, the gap in r²SCAN+rVV10 was typically 35 to 45% narrower than by G₀W₀ in our tests."], "values": {"electron_mass_mₑ": 2.3, "electron_masses_by_direction_mₑ": {"in the ab plane": 1.8, "along c": 5.1}, "electron_density_of_states_mass_mₑ": 3.1, "effective_density_of_conduction_states_at_300_K_per_cm3": 1.4e+20, "conduction_bottom_at": "near k = (0, 0, 0.17)", "distance_to_the_next_conduction_band_eV": 0.07, "hole_mass_mₑ": 2.8, "hole_masses_by_direction_mₑ": {"in the ab plane": 1.9, "along c": "over 50"}, "hole_density_of_states_mass_mₑ": 11, "effective_density_of_valence_states_at_300_K_per_cm3": 9e+20, "valence_top_at": "K", "distance_to_the_next_valence_band_eV": 0.0}, "structure": {"cell": {"a": 6.391, "c": 6.717}, "sites": [["B", "2c", "1/3", "2/3", 0.25], ["Br", "6h", 0.045, 0.3611, 0.25]], "relaxed_in": "r²SCAN+rVV10", "starting_structure": "a measured one from the Crystallography Open Database"}, "ground_state": {"method": "r²SCAN+rVV10", "program": "dft", "energy_above_hull_meV_per_atom": 0, "magnetic_order": "none"}, "notes_on_the_results": {"notes": ["Holes, whose edge lies at K: 1.90 mₑ in the ab plane and 73 along c, with a harmonic mean of 2.81. Their density-of-states mass, with all bands and valleys, is 10.9 mₑ. Two bands meet at the edge, to within 5 meV."]}, "run_times": {"this_property": ["r²SCAN+rVV10 single point with band energies, 2 runs (8 atoms, 4×4×4 k-mesh): 9 s (bands at 1 k-point) and 13 s (bands at 36 k-points) on 4 vCPUs (Intel Xeon).", "r²SCAN+rVV10 single point with band energies, 4 runs (8 atoms, 4×4×4 k-mesh): from 4 s (bands at 254 k-points) to 21 s (bands at 320 k-points) on 16 vCPUs, summing to 49 s.", "BoltzTraP2, band interpolation and Boltzmann transport (8 atoms, 6 bands, 478 irreducible k-points): 5 s on 4 vCPUs (Intel Xeon).", "Together these used 15 vCPU-minutes."]}}